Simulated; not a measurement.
{"formula": "BaHg", "space_group": "Pm-3m", "property": "surface energy and work function", "of": {"face": "(1 1 0)", "termination": "BaHg, with BaHg at 2.95 Å beneath it as cut"}, "method": {"name": "r²SCAN on a slab", "program": "dft", "known_error": "In our r²SCAN tests, work functions were 0.2 eV too low on average and up to 0.7 (37 faces of 16 crystals), and five elements' mean surface energies within 21% of measurement; compounds' are untested."}, "notes": ["The surface stress is rough: in our test on one face of a metal, it went from 0.8 to 1.9 N/m with the mesh and the thickness.", "The cut breaks 16.3 Ba–Hg (3.61 Å) and 8.2 Ba–Ba (4.16 Å) bonds per nm², for the two new faces together.", "The slab is bare and stoichiometric. A learned potential (PET-OMat) chose its cut and starting positions, from which r²SCAN relaxed it. A reconstruction may have been missed, and no other thickness was tried.", "The values leave out spin–orbit coupling."], "values": {"surface_energy_J_per_m2": 0.46, "work_function_eV": 2.49, "tensile_surface_stress_averaged_over_directions_N_per_m": 0.4, "outer_atoms_move_out_from_slab_middle_A": {"Ba": 0.03, "Hg": -0.24}}, "structure": {"cell": {"a": 4.165}, "sites": [["Ba", "1a", 0, 0, 0], ["Hg", "1b", 0.5, 0.5, 0.5]], "relaxed_in": "r²SCAN", "starting_structure": "a calculated one from the Materials Project", "slab": {"atoms": 10, "thickness_A": 14.7, "surface_cell": {"a": 4.16, "b": 5.89, "gamma": 90.0}}}, "ground_state": {"method": "r²SCAN", "program": "dft", "energy_above_hull_meV_per_atom": 0, "magnetic_order": "none"}, "run_times": {"this_property": ["The learned potential PET-OMat, first guess at the structure, which DFT may not use (2 atoms): 10 s on 4 vCPUs (Intel Xeon).", "The learned potential PET-OMat, screening and relaxations of candidate slabs, 3 runs (at most 112 atoms): from 13 s (1 face) to 49 s (8 faces) on 16 vCPUs (AMD EPYC), summing to 85 s.", "r²SCAN relaxation in a fixed cell (10 atoms, 63 k-points, cell with vacuum, 4 steps): 32 s on 4 vCPUs (Intel Xeon 6975P-C).", "r²SCAN relaxation in a fixed cell, 4 runs (cell with vacuum): from 19 s (8 atoms, 81 k-points, 3 steps) to 94 s (24 atoms, 28 k-points, 5 steps) on 16 vCPUs, summing to 2.6 min.", "r²SCAN single point, 8 runs: from 17 s (2 atoms, 2,704 k-points) to 98 s (4 atoms, 1,620 k-points) on 4 vCPUs, summing to 6.0 min.", "r²SCAN single point, 2 runs (cell with vacuum): 26 s (16 atoms, 91 k-points) and 62 s (24 atoms, 60 k-points) on 16 vCPUs (Intel Xeon).", "Together these used 1.9 vCPU-hours.", "These runs were for 5 cuts of its faces together."]}}